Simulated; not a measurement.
{"property": "core-level binding energies and their shifts (XPS)", "surface": "bare Ru(0001)", "species": "SiMe2Cl2 (dichlorodimethylsilane), after a reaction on the surface. It is split into C2H6ClSi (bonded to the surface's Ru) and Cl (bonded to the surface's Ru). Within the adsorbate 1 Si–Cl bond opened.", "structure_from": "r²SCAN+rVV10 in our DFT code relaxed it, after a search with a learned potential. That search was for the whole adsorbate and met this product on the way, so other products may lie lower, and the barrier to it wasn't calculated. In that functional it lies at -2.76 eV from the clean slab and the free adsorbate.", "series": ["Core levels of the products of the adsorption of the methylchlorosilanes on bare Ru(0001), changing the number of Cl", "Core levels of the products of the adsorption of SiMe2Cl2 on the close-packed faces of bare metals, changing the metal", "Core levels of the products of the adsorption of SiMe2Cl2 on the metals, nitrides and oxides that meet in selective deposition, changing the surface", "Core levels of the products of the adsorption of SiMe2Cl2 on Ru(0001), changing how the surface is ended"], "slab": "The slab was cut from the bulk crystal, with 4 atomic layers. The lowest 2 are held at the bulk's places. Here its cell has 64 Ru, Si, 2 C, 6 H and 2 Cl in all, on 1.01 nm², which makes 0.99 of the added species per nm².", "definition": "A binding energy is the energy that takes one electron out of that atom's core shell, with the other electrons relaxed and the nuclei held, as in the main line of an X-ray photoelectron spectrum (XPS). It counts from the Fermi level. For a shift from a gas, the clean face's work function is added. A shift is this line less the other, so that a positive one is a higher binding energy. Its initial-state part is the change in the depth of the shell's Kohn–Sham level without a hole, and its final-state part is the rest, which is negative where the hole is better screened. Satellites, multiplets and vibrations are left out.", "method": "Plane-wave PAW DFT in VASP 6.6.1, in r²SCAN, RPBE and PBEsol, all on that one structure, with a cutoff of 450 eV, real-space projectors, Gaussian smearing of 0.15 eV, a shifted 3×3 mesh, and the Coulomb kernel cut off across the vacuum. The PAW files are Ru, Si_GW, C, H and Cl_GW. Each energy is the difference of two self-consistent total energies, with and without the hole (ΔSCF). The hole is spherical and has no spin, and the rest of the core is frozen. The runs have no spin. The electron goes to the Fermi level. Our own classical correction, for a charge and its mirror image with the calculated dipole, takes out the repulsion of the hole's periodic images. Charges are Bader's, from critic2, and count the hole's own. They're only a rough guide to a shift, since a hole makes its atom's basin swell, and the border between two atoms of one element moves easily. So a species' gain of Bader electrons overstates what the hole draws from the slab, most of all where its atom is bonded to the surface. A bond here is a distance within about 0.4 Å of the sum of two covalent radii. For H that is 0.3 Å, so a line's fragment may be named without an H that bridges to the surface.", "scale": "The calculation gives only differences, so each functional is made to match one measured line of each element, which no shift depends on: Si 2p3/2 at 107.1 eV in SiH4 gas (our estimate from the 107.3 eV that Ozaki et al., 2016 give for Si 2p, which we take for the doublet's centre); Cl 2p3/2 at 207.39 eV in HCl gas (as given by Beach, 1985); C 1s at 290.84 eV in CH4 gas (as given by Wang and Chong, 2025); Ru 3d5/2 at 280 eV from the Fermi level in ruthenium (as given by the X-Ray Data Booklet).", "known_errors": "Our lab check was on faces of metals, clean and with atoms or small molecules. r²SCAN missed 19 measured shifts of the substrate's own top atoms by 0.07 eV on average, or 20% of their mean size (RPBE by 0.06 eV and PBEsol by 0.06 eV), and by 0.1 at most, and had the right sign in 15 of the 15 of 0.2 eV or more. It missed 34 binding energies by 0.20 eV on average, or 0.05% (RPBE by 0.26 eV and PBEsol by 0.27 eV), and by 0.7 at most. In a change of those from one species or surface to another it missed by 0.29 eV, or 23% of the changes' mean size. That met our own marks. It had no case like this one, with such a species on this sort of substrate, so these values' errors may be larger. On the molecules by which we chose the PAW files, r²SCAN's shifts differed on average from those of all-electron PySCF, whose whole core relaxes, by 0.18 eV for Si (7%; 6 molecules; 0.11 eV in the final-state part alone), 0.09 eV for Cl (3%; 7 molecules; 0.03 eV in the final-state part alone), 0.05 eV for C (1%; 10 molecules; 0.03 eV in the final-state part alone) and 0.34 eV for Ru (5%; 3 molecules; 0.07 eV in the final-state part alone). In tests on Al, Cu or Ru, a line moved by 0.02 eV on average and 0.07 at most with the holes twice as far apart, at the same coverage (6 holes, in PBEsol); by 0.01 eV on average and 0.02 at most with a finer k-mesh (6 holes, in PBEsol); by 0.04 eV on average and 0.14 at most with a cutoff of 600 eV and exact projectors (6 holes, in r²SCAN). At the top of a tall species the holes' distance moved one by 0.11 eV. No thicker slab of a metal was tested. No shift of a surface species from a free molecule was checked against measurements, and such a one also has the error of the face's vacuum level. The lines are for this coverage, and include the field of the species in the other cells. In three PBEsol tests outside metals, a quarter of the coverage moved a line by 0.14 to 0.37 eV, or 14 to 27% of the species' change to the vacuum level. A line also depends on its structure: bonds 0.02 Å shorter moved one molecule's Hf 4f by 0.22 eV.", "substrate": {"about": "Its own lines are of a hole in a supercell of 96 atoms of the bulk crystal, at the slab's calculated lattice. The scales' crystals have lattices of their own, so even a pure metal's line can differ a little from the one that sets its scale.", "binding_energy_eV": {"Ru 3d5/2": {"r²SCAN": 279.99, "RPBE": 280.0, "PBEsol": 279.99}}, "clean_face's_work_function_eV": {"r²SCAN": 5.05, "RPBE": 4.87, "PBEsol": 5.17}, "work_function_with_the_species_in_r²SCAN_eV": 4.43}, "lines": [{"line": "Si 2p3/2", "atom": "Si1", "which_is": "Si in C2H6ClSi, bonded to 2 C and Cl, and to 2 Ru of the surface", "atoms_like_it_with_itself": 1, "bond_lengths_ang": {"C": [1.87, 1.9], "Cl": [2.24], "surface Ru": [2.34, 2.82]}, "height_over_the_clean_face's_outermost_heavy_atom_ang": 2.2, "binding_energy_eV": {"r²SCAN": 100.15, "RPBE": 100.17, "PBEsol": 100.19}, "shifts": [{"from": "free SiMe2Cl2's Si bonded to 2 C and 2 Cl", "eV": {"r²SCAN": -2.86, "RPBE": -2.87, "PBEsol": -2.61}, "initial-state_part_in_r²SCAN_eV": -0.05, "final-state_part_in_r²SCAN_eV": -2.81}], "in_r²SCAN": {"bader_charge_without_and_with_the_hole_e": [2.08, 1.14], "species'_gain_of_bader_electrons_with_the_hole": 1.12, "correction_for_the_hole's_images_already_included_eV": -0.01}}, {"line": "Cl 2p3/2", "atom": "Cl2", "which_is": "Cl, bonded to 3 Ru of the surface", "atoms_like_it_with_itself": 1, "bond_lengths_ang": {"surface Ru": [2.46, 2.48, 2.49]}, "height_over_the_clean_face's_outermost_heavy_atom_ang": 1.9, "binding_energy_eV": {"r²SCAN": 198.89, "RPBE": 198.96, "PBEsol": 199.01}, "shifts": [{"from": "free SiMe2Cl2's Cl bonded to Si", "eV": {"r²SCAN": -1.88, "RPBE": -1.92, "PBEsol": -1.62}, "initial-state_part_in_r²SCAN_eV": 1.5, "final-state_part_in_r²SCAN_eV": -3.38}], "in_r²SCAN": {"bader_charge_without_and_with_the_hole_e": [-0.48, -0.03], "species'_gain_of_bader_electrons_with_the_hole": 0.61, "correction_for_the_hole's_images_already_included_eV": -0.01}}, {"line": "C 1s", "atom": "C3", "which_is": "C in C2H6ClSi, bonded to 3 H and Si, and to Ru of the surface", "atoms_like_it_with_itself": 1, "bond_lengths_ang": {"H": [1.09, 1.09, 1.12], "Si": [1.9], "surface Ru": [2.6]}, "height_over_the_clean_face's_outermost_heavy_atom_ang": 2.6, "binding_energy_eV": {"r²SCAN": 283.69, "RPBE": 283.72, "PBEsol": 283.72}, "shifts": [{"from": "free SiMe2Cl2's C bonded to 3 H and Si", "eV": {"r²SCAN": -1.78, "RPBE": -1.89, "PBEsol": -1.68}, "initial-state_part_in_r²SCAN_eV": 1.03, "final-state_part_in_r²SCAN_eV": -2.81}], "in_r²SCAN": {"bader_charge_without_and_with_the_hole_e": [-0.79, -1.4], "species'_gain_of_bader_electrons_with_the_hole": 0.65, "correction_for_the_hole's_images_already_included_eV": -0.03}}, {"line": "Cl 2p3/2", "atom": "Cl4", "which_is": "Cl in C2H6ClSi, bonded to Si, and to Ru of the surface", "atoms_like_it_with_itself": 1, "bond_lengths_ang": {"Si": [2.24], "surface Ru": [2.49]}, "height_over_the_clean_face's_outermost_heavy_atom_ang": 2.5, "binding_energy_eV": {"r²SCAN": 198.96, "RPBE": 198.97, "PBEsol": 198.98}, "shifts": [{"from": "free SiMe2Cl2's Cl bonded to Si", "eV": {"r²SCAN": -1.81, "RPBE": -1.9, "PBEsol": -1.66}, "initial-state_part_in_r²SCAN_eV": 1.11, "final-state_part_in_r²SCAN_eV": -2.92}], "in_r²SCAN": {"bader_charge_without_and_with_the_hole_e": [-0.67, -0.08], "species'_gain_of_bader_electrons_with_the_hole": 0.65, "correction_for_the_hole's_images_already_included_eV": -0.02}}, {"line": "C 1s", "atom": "C5", "which_is": "C in C2H6ClSi, bonded to 3 H and Si", "atoms_like_it_with_itself": 1, "bond_lengths_ang": {"H": [1.09, 1.09, 1.09], "Si": [1.87]}, "height_over_the_clean_face's_outermost_heavy_atom_ang": 3.6, "binding_energy_eV": {"r²SCAN": 283.77, "RPBE": 283.84, "PBEsol": 283.79}, "shifts": [{"from": "free SiMe2Cl2's C bonded to 3 H and Si", "eV": {"r²SCAN": -1.7, "RPBE": -1.77, "PBEsol": -1.6}, "initial-state_part_in_r²SCAN_eV": 0.36, "final-state_part_in_r²SCAN_eV": -2.06}], "in_r²SCAN": {"bader_charge_without_and_with_the_hole_e": [-0.71, -1.39], "species'_gain_of_bader_electrons_with_the_hole": 0.67, "correction_for_the_hole's_images_already_included_eV": -0.12}}, {"line": "Ru 3d5/2", "atom": "Ru6", "which_is": "surface Ru bonded to H and 9 Ru, and to C and Si of the species", "atoms_like_it_with_itself": 1, "bond_lengths_ang": {"H": [2.04], "Ru": "2.60 to 2.76", "species C": [2.6], "species Si": [2.82]}, "height_over_the_clean_face's_outermost_heavy_atom_ang": 0.0, "binding_energy_eV": {"r²SCAN": 279.72, "RPBE": 279.73, "PBEsol": 279.76}, "shifts": [{"from": "the substrate's own line", "eV": {"r²SCAN": -0.27, "RPBE": -0.26, "PBEsol": -0.23}, "initial-state_part_in_r²SCAN_eV": -0.22, "final-state_part_in_r²SCAN_eV": -0.05}], "in_r²SCAN": {"bader_charge_without_and_with_the_hole_e": [0.03, -0.24], "correction_for_the_hole's_images_already_included_eV": 0.0}}, {"line": "Ru 3d5/2", "atom": "Ru7", "which_is": "surface Ru bonded to 9 Ru, and to Cl of the species", "atoms_like_it_with_itself": 4, "bond_lengths_ang": {"Ru": "2.58 to 2.76", "species Cl": [2.49]}, "height_over_the_clean_face's_outermost_heavy_atom_ang": 0.0, "binding_energy_eV": {"r²SCAN": 279.71, "RPBE": 279.73, "PBEsol": 279.76}, "shifts": [{"from": "the substrate's own line", "eV": {"r²SCAN": -0.28, "RPBE": -0.27, "PBEsol": -0.24}, "initial-state_part_in_r²SCAN_eV": -0.23, "final-state_part_in_r²SCAN_eV": -0.05}], "in_r²SCAN": {"bader_charge_without_and_with_the_hole_e": [0.09, -0.19], "correction_for_the_hole's_images_already_included_eV": 0.0}}, {"line": "Ru 3d5/2", "atom": "Ru8", "which_is": "surface Ru bonded to 9 Ru, and to Si of the species", "atoms_like_it_with_itself": 1, "bond_lengths_ang": {"Ru": "2.59 to 2.73", "species Si": [2.34]}, "height_over_the_clean_face's_outermost_heavy_atom_ang": 0.0, "binding_energy_eV": {"r²SCAN": 279.61, "RPBE": 279.62, "PBEsol": 279.61}, "shifts": [{"from": "the substrate's own line", "eV": {"r²SCAN": -0.38, "RPBE": -0.37, "PBEsol": -0.38}, "initial-state_part_in_r²SCAN_eV": -0.43, "final-state_part_in_r²SCAN_eV": 0.05}], "in_r²SCAN": {"bader_charge_without_and_with_the_hole_e": [-0.36, -0.64], "correction_for_the_hole's_images_already_included_eV": 0.0}}], "agreement_of_the_functionals": {"shifts_whose_sign_they_agree_on": 8, "shifts_whose_sign_they_disagree_on": 0, "their_mean_span": "0.16 eV, or 12% of the shifts' mean size"}, "clean_face's_top_atoms'_binding_energies_in_r²SCAN_eV": ["Ru bonded to 9 Ru, 0.0 Å deep: 279.65", "Ru bonded to 12 Ru, 2.0 Å deep: 280.16"], "structure": {"about": "In Å, with z along the outward normal. The atoms with lines are numbered, and the rest of the species and the slab's nearest atoms follow.", "cell_ang": [[10.788, 0.0, 0.0], [-5.394, 9.343, 0.0], [0.0, 0.0, 21.0]], "atoms": ["Si1 0.00 0.00 0.00", "Cl2 3.22 3.65 -0.23", "C3 1.78 -0.45 0.49", "Cl4 0.13 2.21 0.34", "C5 -1.04 -0.51 1.47", "Ru6 1.85 -0.29 -2.11", "Ru7 0.46 2.09 -2.13", "Ru8 -0.87 -0.29 -2.15", "H -1.12 -1.60 1.48", "H -0.59 -0.18 2.41", "H -2.05 -0.10 1.39", "H 1.79 -1.47 0.88", "H 2.10 0.26 1.26", "H 2.65 -0.43 -0.23", "Ru 4.54 4.41 -2.16", "Ru 3.22 2.09 -2.17", "Ru 1.86 4.42 -2.17", "Ru -0.85 2.84 -4.22", "Ru 0.49 0.51 -4.21", "Ru 1.84 -1.82 -4.21", "Ru 3.19 0.51 -4.20", "Ru -0.85 -1.83 -4.25", "Ru 1.84 2.84 -4.21", "Ru -2.21 0.52 -4.25", "Ru -2.20 -2.56 -2.18", "Ru -0.88 4.43 -2.18", "Ru -3.56 -0.27 -2.18", "Ru -2.23 2.08 -2.18", "Ru 3.20 -2.62 -2.18", "Ru 0.49 -2.62 -2.18", "Ru 4.58 -0.27 -2.18"]}, "run_times": ["the ground state of a slab in VASP, in PBEsol and then RPBE and then r²SCAN (75 atoms): 1,416 s on 16 vCPUs (AMD EPYC).", "a core hole of a slab in VASP, in PBEsol and then RPBE and then r²SCAN, 8 runs (75 atoms): 1,178 to 2,120 s each on 16 vCPUs (AMD EPYC, Intel Xeon)."]}